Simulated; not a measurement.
{"formula": "LiIn2GaF6", "space_group": "Fm-3m", "property": "relaxed structure and formation energy", "method": {"name": "r²SCAN", "program": "dft", "known_error": "On oxides and halides in our tests, it missed measured formation enthalpies by 0.07 eV per atom and volumes by 1% on average. Its competing phases and elements may have used any of our builds. Put on one zero, their energies agreed within 0.13 meV per atom in nine of ten, but about one magnetic run in fifty ended in another state."}, "notes": ["A learned potential took the relaxation's first steps, and DFT finished it. No distortion of lower symmetry was looked for, except any that an order of spins or orbitals brings, so the crystal may be unstable against one.", "The hull is built from a list of measured and predicted phases of these elements, in the same method. Most of those were relaxed by a learned potential and then loosely by DFT, which in a few left the potential's cell as it was.", "The formation energy is relative to bcc Li, tetragonal In, α-Ga and F₂ molecules.", "Our list of phases has no other structure of this formula, so none was compared.", "The gap of a halide in r²SCAN is typically 25 to 35% too narrow, by our tests."], "values": {"formation_energy_eV_per_atom": -2.494, "energy_above_hull_meV_per_atom": 64, "cohesive_energy_eV_per_atom": 3.94, "band_gap_eV": 3.22, "gap_is_direct": true, "least_direct_gap_eV": 3.22, "density_g_per_cm3": 5.09, "volume_Å3_per_atom": 13.72, "magnetic_order": "none", "dimensions_of_bonding": 3, "is_polar": false, "nearest_neighbours_Å": {"Ga–F": 1.92, "Li–F": 2.18, "In–F": 2.9}, "neighbours": {"Li": "6 F at 2.18 Å [LiF₆ octahedron]", "In": "12 F at 2.90 Å [InF₁₂ cuboctahedron]", "Ga": "6 F at 1.92 Å [GaF₆ octahedron]", "F": "1 Ga at 1.92 Å, 1 Li at 2.18 Å and 4 In at 2.90 Å"}, "shortest_distances_of_other_pairs_Å": {"Li–In": 3.55, "In–Ga": 3.55}, "lowest_mixture_of_other_formulas": [{"formula": "LiGaF4", "space_group": "P2_1/c", "share_of_atoms": 0.4, "formation_energy_eV_per_atom": -3.013, "structure_is_by_analogy": true}, {"formula": "InGaF6", "space_group": "R-3", "share_of_atoms": 0.267, "formation_energy_eV_per_atom": -2.859, "structure_is_from": "Alexandria"}, {"formula": "LiInF4", "space_group": "I4_1/a", "share_of_atoms": 0.2, "formation_energy_eV_per_atom": -2.953, "structure_is_from": "our own calculations"}, {"formula": "In", "share_of_atoms": 0.133}], "energy_above_that_mixture_meV_per_atom": 64}, "structure": {"cell": {"a": 8.187}, "sites": [["Li", "4a", 0, 0, 0], ["In", "8c", 0.25, 0.25, 0.25], ["Ga", "4b", 0.5, 0.5, 0.5], ["F", "24e", 0.266, 0, 0]], "relaxed_in": "r²SCAN", "before_relaxation": {"source": "a calculated one from the Alexandria database", "space_group": "Fm-3m", "cell": {"a": 8.319}, "sites": [["Li", "4a", 0, 0, 0], ["In", "8c", 0.25, 0.25, 0.25], ["Ga", "4b", 0.5, 0.5, 0.5], ["F", "24e", 0.2657, 0, 0]]}}, "notes_on_the_results": {"notes": ["Through its 6 F, Li shares faces with 8 In, and corners with 6 Ga. Through its 12 F, In shares faces with 4 Li, 6 In and 4 Ga, and corners with 12 In. Through its 6 F, Ga shares faces with 8 In, and corners with 6 Li.", "No moments survive from a start with parallel spins.", "The band gap is direct, at X."]}, "run_times": {"relaxation_and_ground_state": ["The learned potential PET-MAD, first guess at the structure, which DFT may not use (10 atoms): 13 s on 4 vCPUs (AMD EPYC).", "r²SCAN single point (10 atoms, 4×4×4 k-mesh, spin-polarised): 8 s on 4 vCPUs (Intel Xeon).", "r²SCAN relaxation, 2 runs (10 atoms): 4 s (7×7×7 k-mesh, 2 steps) and 16 s (4×4×4 k-mesh, 6 steps) on 4 vCPUs (Intel Xeon).", "r²SCAN single point with band energies, 2 runs (10 atoms, 4×4×4 k-mesh): 11 s (bands at 12 k-points) and 14 s (bands at 33 k-points) on 4 vCPUs (Intel Xeon).", "Together these used 4.4 vCPU-minutes."]}}